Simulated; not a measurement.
{"formula": "NdNiO3", "space_group": "Pnma", "property": "electric field gradients and quadrupole couplings", "method": {"name": "r²SCAN+U (U = 2.4 eV on Ni)", "program": "our DFT code", "known_error": "In our tests on 74 crystals, none a known magnet or with a U, 83 quadrupole couplings lay typically 10% from the measured ones, but small ones can be far off, and in four salts with nearly degenerate d orbitals Fe's Mössbauer splittings were mostly 1.6 to 3 times too large."}, "notes": ["The gradients are for atoms at rest. Vzz is the tensor's principal value of largest size. A coupling is the size of eQVzz/h, for the isotope's tabulated quadrupole moment Q (Stone, IAEA, INDC(NDS)-0833, 2021). A site's number counts its element's sites in the structure's order.", "The gradients are those of the magnetic state, whose order, uneven filling of the orbitals or slight distortion can give a site a gradient or an asymmetry that the structure's symmetry forbids. Where it makes a site's atoms differ, the largest is given. An NQR line leaves out the hyperfine field of that order, which would split it.", "In our tests on five metals of lanthanides with 4f in the core, each relaxed in both codes, our DFT code's and VASP's gradients at atoms other than the lanthanide and Pt differed by up to a quarter, and small ones and their asymmetries by more.", "Any hyperfine field from the 4f moments of Nd is left out.", "The remaining notes are on the crystal's structure and ground state.", "Nd is calculated as trivalent, with its 4f electrons held in the core, so their moment and levels are left out. Its PAW file is pslibrary's, regenerated with an added f projector that was set by agreement with VASP.", "r²SCAN+U can choose the wrong magnetic order, or give one to a crystal that really has none."], "caution": "Some of these results are doubtful; see the notes after them.", "values": {"sites": {"Nd": {"Vzz_1e21_V_per_m2": null}, "Ni": {"Vzz_1e21_V_per_m2": null}, "O1": {"Vzz_1e21_V_per_m2": 11.5, "asymmetry": 0.04, "Vzz_axis": "along b (towards a neighbouring Ni)", "isotope": "17O", "quadrupole_coupling_size_MHz": 7.1, "highest_NQR_line_MHz": 2.13}, "O2": {"Vzz_1e21_V_per_m2": 11.5, "asymmetry": 0.04, "Vzz_axis": "towards a neighbouring Ni", "isotope": "17O", "quadrupole_coupling_size_MHz": 7.14, "highest_NQR_line_MHz": 2.14}}}, "structure": {"cell": {"a": 5.407, "b": 7.635, "c": 5.4}, "sites": [["Nd", "4c", 0.0398, 0.25, 0.4915], ["Ni", "4a", 0, 0, 0], ["O", "4c", 0.4905, 0.25, 0.5727], ["O", "8d", 0.2167, 0.5395, 0.7178]], "relaxed_in": "r²SCAN+U (U = 2.4 eV on Ni)", "starting_structure": "a measured one from the Crystallography Open Database"}, "ground_state": {"method": "r²SCAN+U", "program": "our DFT code", "energy_above_hull_meV_per_atom": 0, "magnetic_order_without_4f_moments": "ferromagnetic"}, "notes_on_the_results": {"notes": ["In 10²¹ V/m², Vzz comes out as −10.8 (asymmetry 0.37) at Nd. That isn't given as a value, since the 4f electrons are frozen as a round shell, which leaves out their own gradient.", "In 10²¹ V/m², Vzz comes out as −0.32 (asymmetry 0.36) at Ni. That isn't given as a value, since it changes much with the k-points.", "By Löwdin's projections, O1's p orbital along the axis of Vzz holds 1.52 electrons, and the two across it 1.75 each on average; O2's p orbital along the axis of Vzz holds 1.52 electrons, and the two across it 1.75 each on average. These counts move charge from anions to cations, so they compare only between sites with like neighbours, and to about 0.03 electron. In our tests such counts followed large changes of a gradient, but not always those of about 10%.", "The remaining notes are on the crystal's structure and ground state.", "The electrons with a U may settle in several states, and this is the lowest that a search found in this cell.", "The crystal comes out as a metal with its U, which suits insulators: a U favours moments, and an order of charges or orbitals that would open a gap can be missed."]}, "run_times": {"this_property": ["Our DFT code, r²SCAN+U single point with electric field gradients, 2 runs (20 atoms, spin-polarised): 53 s (392 k-points) and 1.8 min (840 k-points) on 16 vCPUs (AMD EPYC).", "Our DFT code, r²SCAN+U single point (20 atoms, 392 k-points, spin-polarised): 64 s on 16 vCPUs (AMD EPYC).", "Together these used 60 vCPU-minutes."]}}